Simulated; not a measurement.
{"formula": "PdF4", "space_group": "Fdd2", "property": "Bader charges", "method": {"name": "r²SCAN, with Bader's analysis of the density", "program": "our DFT code", "known_error": "In our tests on over 100 crystals, our DFT code's and VASP's mean charges of an element differed by 0.01 e in the median, and by about 0.3 e at most, in perchlorates, where our DFT code's match a calculation with all the electrons."}, "notes": ["Sites are numbered by element in the order of the structure's list, and are given only where an element's atoms differ by 0.05 e or more.", "A Bader charge is not an oxidation state: in a salt it's usually smaller, and in an alloy it also counts how the atoms share the space.", "Our own script averages the atoms' charges, and gives any maximum of the density on a bond between two like atoms of a non-metal or metalloid to those atoms.", "The remaining notes are on the crystal's structure and ground state.", "In our tests on compounds of Rh, Ir, Pd, Pt or Au with oxygen or a halogen, the gap in r²SCAN was typically 30 to 50% narrower than HSE06's, which may itself be too wide."], "structure": {"cell": {"a": 9.159, "b": 9.426, "c": 5.793}, "sites": [["Pd", "8a", 0, 0, 0], ["F", "16b", 0.1132, 0.0894, 0.7807], ["F", "16b", 0.1144, 0.0915, 0.2589]], "relaxed_in": "r²SCAN", "starting_structure": "a calculated one from the Materials Project"}, "values": {"mean_charges_e": {"Pd": 1.9, "F": -0.47}, "charges_of_unlike_sites_e": {"F1": -0.44, "F2": -0.5}, "mean_basin_volumes_Å3": {"Pd": 10.6, "F": 13.0}}, "ground_state": {"method": "r²SCAN", "program": "our DFT code", "energy_above_hull_meV_per_atom": 0, "magnetic_order": "none"}, "notes_on_the_results": {"notes": ["The remaining notes are on the crystal's structure and ground state.", "The crystal's relaxation began in space group Cc with 10 atoms in the primitive cell, and ended within 0.03 Å of the higher symmetry of space group Fdd2."]}, "run_times": {"this_property": ["Our DFT code, r²SCAN single point with Bader charges (10 atoms, 7×7×7 k-mesh): 16 s on 4 vCPUs (AMD EPYC)."]}}